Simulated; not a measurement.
{"formula": "Sc5Cr2C7", "space_group": "Cmmm", "property": "Bader charges", "method": {"name": "r²SCAN, with Bader's analysis of the density", "program": "our DFT code", "known_error": "In our tests on over 100 crystals, our DFT code's and VASP's mean charges of an element differed by 0.01 e in the median, and by about 0.3 e at most, in perchlorates, where our DFT code's match a calculation with all the electrons."}, "notes": ["Sites are numbered by element in the order of the structure's list, and are given only where an element's atoms differ by 0.05 e or more.", "A Bader charge is not an oxidation state: in a salt it's usually smaller, and in an alloy it also counts how the atoms share the space.", "Our own script averages the atoms' charges, and gives any maximum of the density on a bond between two like atoms of a non-metal or metalloid to those atoms.", "Electrons between the atoms, as in an electride, count as an atom's unless the density has a maximum there.", "The remaining notes are on the crystal's structure and ground state.", "r²SCAN puts the magnetic metals Cr, Fe and Co too low in energy beside many of their compounds, so one that has been made can seem unstable, most of all where that element is among its competing phases.", "r²SCAN can give a metal moments that are too large, or that the real one lacks, and can choose the wrong order."], "structure": {"cell": {"a": 7.55, "b": 13.61, "c": 3.2}, "sites": [["Sc", "2a", 0, 0, 0], ["Sc", "8q", 0.2097, 0.3703, 0.5], ["Cr", "4i", 0, 0.2119, 0], ["C", "2b", 0.5, 0, 0], ["C", "4e", 0.25, 0.25, 0], ["C", "4g", 0.3225, 0, 0], ["C", "4j", 0, 0.1226, 0.5]], "relaxed_in": "r²SCAN", "starting_structure": "a guess, made by putting other elements into another crystal's structure, and relaxing or resizing it with learned potentials"}, "values": {"mean_charges_e": {"Sc": 1.66, "Cr": 0.9, "C": -1.44}, "charges_of_unlike_sites_e": {"Sc1": 1.73, "Sc2": 1.64, "C1": -1.03, "C2": -1.83, "C3": -0.91, "C4": -1.8}, "mean_basin_volumes_Å3": {"Sc": 10.0, "Cr": 11.7, "C": 13.0}}, "ground_state": {"method": "r²SCAN", "program": "our DFT code", "energy_above_hull_meV_per_atom": 19, "magnetic_order": "antiferromagnetic"}, "run_times": {"this_property": ["Our DFT code, r²SCAN single point with Bader charges (28 atoms, 256 k-points, spin-polarised): 64 s on 16 vCPUs (AMD EPYC)."]}}